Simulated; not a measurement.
{"formula": "Rb3Ce2HoS6", "space_group": "C2/m", "property": "effective masses", "method": {"name": "r²SCAN+rVV10 without spin–orbit coupling or phonons, as the bare bands' conductivity masses, averaged over each edge's carriers at 300 K", "program": "Our DFT code and BoltzTraP2 26.3.1", "known_error": "We have no test on magnets or on bands as narrow as its holes', whose masses depend strongly on the functional, and whose real carriers often hop as small polarons."}, "notes": ["A carrier's mass is the harmonic mean over directions.", "The distance to the next band is the least at one k-point, among the states within 0.1 eV of the edge.", "A density-of-states mass is that of one band with both spins which would hold as many carriers.", "Real 4f levels, which are left out, can lie within the gap, and then take the place of a band edge.", "The moments are held in their order, which a real crystal may have lost at 300 K. Another order, even of nearly the same energy, can halve or double a heavy mass.", "Values are capped at 50 mₑ. A heavier mass is only rough, and the interpolation's noise can make it far too light.", "Coordinates of k are in the reciprocal axes of the conventional cell.", "The remaining notes are on the crystal's structure and ground state.", "Ho is calculated as trivalent, with its 4f electrons held in the core, so their moment and levels are left out. Its PAW file is pslibrary's, regenerated with an added f projector that was set by agreement with VASP.", "r²SCAN leaves the 4f electron of trivalent Ce at the Fermi level, which can make an insulator a metal. A partly filled 4f shell has several states in r²SCAN, and a calculation can end in one that is up to 0.1 eV per atom above the lowest.", "Beside the open 4f shell of trivalent Ce, Eu or Yb, the gap in r²SCAN+rVV10 usually opens at the 4f levels, and was 4 to 8 times too narrow in our tests on five oxides.", "r²SCAN+rVV10 can choose the wrong magnetic order, or give one to a crystal that really has none."], "caution": "Some of these results are doubtful; see the notes after them.", "structure": {"cell": {"a": 7.218, "b": 12.501, "c": 7.976, "beta": 107.56}, "sites": [["Rb", "2a", 0, 0, 0], ["Rb", "4g", 0, 0.3318, 0], ["Ce", "4h", 0, 0.1665, 0.5], ["Ho", "2d", 0, 0.5, 0.5], ["S", "4i", 0.2439, 0, 0.6972], ["S", "8j", 0.2266, 0.339, 0.6966]], "relaxed_in": "r²SCAN+rVV10", "starting_structure": "a calculated one from the Alexandria database"}, "values": {"electron_mass_mₑ": 1.1, "electron_masses_by_direction_mₑ": {"at 4° from the normal to the ab plane": 0.98, "across that direction": 1.2}, "electron_density_of_states_mass_mₑ": 1.3, "effective_density_of_conduction_states_at_300_K_per_cm3": 3.5e+19, "conduction_bottom_at": "zone-boundary point k = (0, 1, 0)", "distance_to_the_next_conduction_band_of_its_spin_eV": 0.08, "distance_to_the_conduction_bottom_of_the_other_spin_eV": 0.11, "hole_mass_mₑ": "over 50", "hole_masses_by_direction_mₑ": {"along b": 37, "along a": 38, "normal to the ab plane": "over 50"}, "hole_density_of_states_mass_mₑ": 14, "effective_density_of_valence_states_at_300_K_per_cm3": 1.3e+21, "valence_top_at": "zone-boundary point k = (0, 0, 0.5)", "distance_to_the_next_valence_band_of_its_spin_eV": 0.0, "distance_to_the_valence_top_of_the_other_spin_eV": 2.03}, "ground_state": {"method": "r²SCAN+rVV10", "program": "our DFT code", "energy_above_hull_meV_per_atom": 6, "magnetic_order_without_the_4f_moments_of_Ho": "ferromagnetic", "kind_of_order_is_decided_in_this_method": false}, "notes_on_the_results": {"notes": ["Holes, whose edge lies at the zone-boundary point k = (0, 0, 0.5): 37.1 mₑ along b, 37.7 along a and 1900 normal to the ab plane, with a harmonic mean of 56. Their density-of-states mass, that of one band with both spins which would hold as many carriers as all their valleys do, is 13.9 mₑ. At the edge's own wavevector, the next band of its spin lies 0.11 eV lower. Among the states within 0.1 eV of the edge, that vertical distance falls to zero. The other spin's edge lies about 2.03 eV lower.", "HSE06 puts the valence top at Γ, so the holes' masses may differ from these.", "The gap of these bands, 0.76 eV, is well under HSE06's, 2.94, so their edges may be other states than the real ones, or have other shapes.", "The conduction band may be cerium's 4f, which r²SCAN misplaces.", "The remaining notes are on the crystal's structure and ground state.", "The magnetic order is undecided, since the lowest states are too close to rank with confidence.", "The gap depends on the order: in r²SCAN+rVV10 and on the same k-points, another state, with opposed spins and no net moment, has a gap that is 0.10 eV wider."]}, "run_times": {"this_property": ["Our DFT code, r²SCAN+rVV10 single point with band energies, 6 runs (12 atoms, 120 k-points, spin-polarised): from 41 s (bands at 1 k-point) to 66 s (bands at 320 k-points) on 16 vCPUs (AMD EPYC), summing to 5.4 min.", "BoltzTraP2, band interpolation and Boltzmann transport (12 atoms, 12 bands, 515 irreducible k-points): 9 s on 4 vCPUs (AMD EPYC).", "Together these used 87 vCPU-minutes."]}}